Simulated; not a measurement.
{"formula": "Y2ScTe", "space_group": "Amm2", "property": "Bader charges", "method": {"name": "r²SCAN+rVV10, with Bader's analysis of the density", "program": "our DFT code", "known_error": "In our tests on over 100 crystals, our DFT code's and VASP's mean charges of an element differed by 0.01 e in the median, and by about 0.3 e at most, in perchlorates, where our DFT code's match a calculation with all the electrons."}, "notes": ["A Bader charge is not an oxidation state: in a salt it's usually smaller, and in an alloy it also counts how the atoms share the space.", "Our own script averages the atoms' charges, and gives any maximum of the density on a bond between two like atoms of a non-metal or metalloid to those atoms.", "Electrons between the atoms, as in an electride, count as an atom's unless the density has a maximum there.", "The values leave out spin–orbit coupling."], "structure": {"cell": {"a": 4.684, "b": 3.952, "c": 11.82}, "sites": [["Y", "2a", 0, 0, 0], ["Y", "2b", 0.5, 0, 0.306], ["Sc", "2a", 0, 0, 0.7282], ["Te", "2b", 0.5, 0, 0.5808]], "relaxed_in": "r²SCAN+rVV10", "starting_structure": "a calculated one from the Alexandria database"}, "values": {"mean_charges_e": {"Y": 0.98, "Sc": -0.14, "Te": -1.81}, "mean_basin_volumes_Å3": {"Y": 22.6, "Sc": 26.1, "Te": 38.0}}, "ground_state": {"method": "r²SCAN+rVV10", "program": "our DFT code", "energy_above_hull_meV_per_atom": 87, "magnetic_order": "none"}, "run_times": {"this_property": ["Our DFT code, r²SCAN+rVV10 single point with Bader charges (4 atoms, 1,920 k-points): 14 s on 16 vCPUs (AMD EPYC)."]}}